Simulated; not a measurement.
{"formula": "BeP2", "space_group": "C2/c", "property": "point defect", "of": {"defect": "interstitial H"}, "method": {"name": "r²SCAN supercell at one k-point, searched from several starting structures in PBEsol, corrected for its size, and set against HSE06's band edges", "program": "VASP 6.6.1, with our DFT code for the band edges and the permittivity, and pydefect 0.10.1 for the correction", "known_error": "Hydrogen's levels were 0.07 eV from measured ones on average in eight semiconductors; formation energies were 0.5 eV off for Schottky and Frenkel pairs, nearly all in halides, and a like calculation of neutral oxygen vacancies was 0.8 eV off."}, "notes": ["Charges from +1 to −1 were calculated, in a supercell of 72 atoms whose images lie 10.0 Å apart. There, at one mean-value k-point, away from Γ, VASP relaxed 13 defect structures with PBEsol, and then, with r²SCAN, the best at each charge that the defect held. A relaxation stops, often at its first step in the second functional, once it is predicted to gain under 4 meV more in the first or 8 meV in the second, and that gain is counted. One that runs out of steps may have up to 50 meV left. The size correction (after Kumagai and Oba) uses a static permittivity of 9.2 to 9.4 by axis.", "H₂ is taken as no richer than at 1000 K and 1 bar, and all else is at 0 K.", "Only its likeliest places were calculated, so a lower one may have been missed. Only the nearest neighbours are listed, so longer bonds may be left out."], "values": {"host_band_gap_eV": 1.55, "stable_charges": [1, -1], "transition_levels": [{"charges": "+1/-1", "above_valence_band_eV": 1.19, "below_conduction_band_eV": 0.36}], "formation_energy_with_fermi_level_at_valence_band_top_eV": {"+1": 1.23, "-1": 3.62}, "formation_energy_with_fermi_level_in_mid_gap_eV": 2.01, "growth_for_these_energies": {"favours_the_defect": "most", "chemical_potentials_from_elements_at_0_K_eV": {"H": -0.71}, "in_equilibrium_with": ["H₂ gas at 1000 K and 1 bar"]}}, "structure": {"cell": {"a": 10.041, "b": 10.04, "c": 7.923, "beta": 108.42}, "sites": [["Be", "8f", 0.0835, 0.1864, 0.0765], ["Be", "8f", 0.1703, 0.4394, 0.4269], ["P", "4e", 0, 0.067, 0.25], ["P", "4e", 0, 0.5578, 0.25], ["P", "8f", 0.0807, 0.312, 0.5796], ["P", "8f", 0.1659, 0.064, 0.9158], ["P", "8f", 0.2462, 0.3122, 0.2531]], "relaxed_in": "r²SCAN", "starting_structure": "a calculated one from the Materials Project"}, "ground_state": {"method": "r²SCAN", "program": "our DFT code", "energy_above_hull_meV_per_atom": 0, "magnetic_order": "none"}, "notes_on_the_results": {"notes": ["Aligned by the mean electrostatic potential, HSE06's valence-band top lies 0.36 eV below r²SCAN's, and its conduction-band bottom 0.12 eV above r²SCAN's, whose gap is 1.07 eV with the supercell's settings. Unless it is said below, a deep level stays put while those edges move, so its depth changes by that edge's shift.", "The level (+1/−1) takes more than one electron at once (negative U), and there the charge 0 lies 0.29 eV higher by a hydrogen-like estimate.", "At a charge of +1, it has 1 P at 1.40 Å and 1 Be at 1.65 Å. At a charge of −1, it has 1 Be at 1.72 Å and 1 P at 2.09 Å.", "The remaining notes are on the crystal's structure and ground state.", "At its size, the gap in r²SCAN is typically 20 to 40% too narrow, by our tests, and can be under half the real one."]}, "run_times": {"this_property": ["Our DFT code, r²SCAN single point (24 atoms, 32 k-points): 19 s on 4 vCPUs (Intel Xeon).", "Our DFT code, HSE06 single point with band energies (24 atoms, 45 k-points, bands at 4 k-points): 2.4 min on 16 vCPUs (AMD EPYC).", "Our DFT code, r²SCAN single point with band energies (24 atoms, 48 k-points, bands at 4 k-points): 22 s on 4 vCPUs (Intel Xeon).", "Our DFT code, r²SCAN DFPT Γ-point phonons, permittivity and Born charges with their ground state (24 atoms, 60 k-points, further k-points of its own for the field's response): 52 s on 16 vCPUs (AMD EPYC).", "pydefect, finite-size charge corrections, 13 runs: 2 to 3 s each on 4 vCPUs (AMD EPYC), summing to 29 s.", "Its runs, timed or not, include those on the perfect crystal, and any on an element, but not those behind its hull of competing phases."]}}